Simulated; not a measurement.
{"formula": "RbInNpCl6", "space_group": "P4_2nm", "property": "electric field gradients and quadrupole couplings", "method": {"name": "r²SCAN+U (U = 1 eV on Np)", "program": "dft", "known_error": "In our tests on 74 crystals, none a known magnet or with a U, 83 quadrupole couplings lay typically 10% from the measured ones, but small ones can be far off, and in four salts with nearly degenerate d orbitals Fe's Mössbauer splittings were mostly 1.6 to 3 times too large."}, "notes": ["The gradients are for atoms at rest. Vzz is the tensor's principal value of largest size. A coupling is the size of eQVzz/h, for the isotope's tabulated quadrupole moment Q (Stone, IAEA, INDC(NDS)-0833, 2021). A site's number counts its element's sites in the structure's order.", "Spin–orbit coupling is left out, which can move the gradients at and beside In and Np. In our tests it moved some heavy elements' by next to nothing, and Bi's in Bi₂Se₃ by over half.", "The gradients are those of the magnetic state, whose order, uneven filling of the orbitals or slight distortion can give a site a gradient or an asymmetry that the structure's symmetry forbids. Where it makes a site's atoms differ, the largest is given. An NQR line leaves out the hyperfine field of that order, which would split it.", "The remaining notes are on the crystal's structure and ground state.", "The ground state's moments on neptunium are the spins alone, without the orbital moments that spin–orbit coupling brings. The real moments on neptunium, and their order, may be quite different, or they may vanish.", "r²SCAN+U can choose the wrong magnetic order, or give one to a crystal that really has none."], "caution": "Some of these results are doubtful; see the notes after them.", "values": {"sites": {"Rb": {"Vzz_1e21_V_per_m2": 0.72, "asymmetry": 0.34, "isotope": "87Rb", "quadrupole_coupling_size_MHz": 2.31, "highest_NQR_line_MHz": 1.18}, "In": {"Vzz_1e21_V_per_m2": -1.27, "asymmetry": 0.2, "isotope": "115In", "quadrupole_coupling_size_MHz": 23.8, "highest_NQR_line_MHz": 3.95}, "Np": {"Vzz_1e21_V_per_m2": null}, "Cl1": {"Vzz_1e21_V_per_m2": 4.76, "asymmetry": 0.81, "Vzz_axis": "at 13° to its shortest bond (to Np)", "isotope": "35Cl", "quadrupole_coupling_size_MHz": 9.41, "highest_NQR_line_MHz": 5.2}, "Cl2": {"Vzz_1e21_V_per_m2": 6.21, "asymmetry": 0.49, "Vzz_axis": "towards a neighbouring Np", "isotope": "35Cl", "quadrupole_coupling_size_MHz": 12.3, "highest_NQR_line_MHz": 6.37}, "Cl3": {"Vzz_1e21_V_per_m2": 6.38, "asymmetry": 0.38, "Vzz_axis": "towards a neighbouring Np", "isotope": "35Cl", "quadrupole_coupling_size_MHz": 12.6, "highest_NQR_line_MHz": 6.45}}}, "structure": {"cell": {"a": 7.041, "c": 13.636}, "sites": [["Rb", "2a", 0, 0, 0], ["In", "2a", 0, 0, 0.3312], ["Np", "2a", 0, 0, 0.663], ["Cl", "4c", 0.1759, 0.1759, 0.5188], ["Cl", "4c", 0.1856, 0.1856, 0.7995], ["Cl", "4c", 0.2373, 0.2373, 0.1671]], "relaxed_in": "r²SCAN+U (U = 1 eV on Np)", "starting_structure": "a calculated one from the Alexandria database"}, "ground_state": {"method": "r²SCAN+U", "program": "dft", "energy_above_hull_meV_per_atom": 145, "magnetic_order": "ferromagnetic", "kind_of_order_is_decided_in_this_method": false}, "notes_on_the_results": {"notes": ["In 10²¹ V/m², Vzz comes out as +7.5 (asymmetry 0.47) at Np. That isn't given as a value, since the f shell may be partly filled, and this calculation can't be relied on for which of its orbitals are filled.", "By Löwdin's projections, Cl1's p orbital along the axis of Vzz holds 1.74 electrons, and the two across it 1.85 each on average; Cl2's p orbital along the axis of Vzz holds 1.71 electrons, and the two across it 1.86 each on average; Cl3's p orbital along the axis of Vzz holds 1.71 electrons, and the two across it 1.86 each on average. These counts move charge from anions to cations, so they compare only between sites with like neighbours, and to about 0.03 electron. In our tests an imbalance of under 0.2 electron followed the gradient poorly.", "Where the asymmetry is near 1, Vzz's sign and axis say little.", "The remaining notes are on the crystal's structure and ground state.", "The magnetic order is undecided, since the lowest states are too close to rank with confidence. The spins lie 7.0 Å or more apart and hardly couple, so they would be paramagnetic at all but the lowest temperatures.", "The gap depends on the order: in r²SCAN+U and on the same k-points, another state, with opposed spins and no net moment, has a gap that is 0.07 eV wider.", "The electrons with a U may settle in several states, and this is the lowest that a search found in this cell."]}, "run_times": {"this_property": ["r²SCAN+U single point with electric field gradients (18 atoms, 64 k-points, spin-polarised): 1.8 min on 16 vCPUs (Intel Xeon).", "r²SCAN+U single point (18 atoms, 64 k-points, spin-polarised): 71 s on 16 vCPUs (Intel Xeon).", "Together these used 47 vCPU-minutes."]}}